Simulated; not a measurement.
{"property": "core-level binding energies and their shifts (XPS)", "surface": "fluorinated wurtzite ZnO(10-10), with 11.9 F per nm²", "species": "AlMe2Cl (chlorodimethylaluminium), after a reaction on the surface. It is split into C2H6Al (bonded to the surface's F, O and Zn) and Cl (bonded to the surface's Zn). Within the adsorbate 1 Al–Cl bond opened. Within the slab 3 Zn–F and 1 Zn–O bonds opened and 2 Zn–F and 1 Zn–O bonds formed.", "structure_from": "r²SCAN+rVV10 in our DFT code relaxed it, after a search with a learned potential. That search was for the whole adsorbate and met this product on the way, so other products may lie lower, and the barrier to it wasn't calculated. In that functional it lies at -2.41 eV from the clean slab and the free adsorbate.", "series": ["Core levels of the products of the adsorption of the methylaluminium chlorides on fluorinated wurtzite ZnO(10-10), with 11.9 F per nm², changing the number of Cl", "Core levels of the products of the adsorption of compounds of Al on fluorinated wurtzite ZnO(10-10), with 11.9 F per nm², changing the ligands", "Core levels of the products of the adsorption of AlMe2Cl on fluorinated crystalline oxides, changing the oxide", "Core levels of the products of the adsorption of AlMe2Cl on wurtzite ZnO(10-10), changing how the surface is ended"], "slab": "The slab was cut from the bulk crystal, with 4 bilayers, of which the lowest 2 are held. Some of the top layer's O were each exchanged for two F, at places that were sought with the learned potential PET-MAD and ranked in r²SCAN+rVV10. That layer is an oxyfluoride, with about a quarter of the F below the surface. Its back has the same ending, which is held too. Here its cell has 32 F, 64 Zn, 48 O, Al, 2 C, 6 H and Cl in all, on 1.34 nm², which makes 0.75 of the added species per nm². The clean face is metastable, as a rearranged form of a slab of 144 atoms lies about 1.6 eV lower in r²SCAN+rVV10.", "definition": "A binding energy is the energy that takes one electron out of that atom's core shell, with the other electrons relaxed and the nuclei held, as in the main line of an X-ray photoelectron spectrum (XPS). It counts from the clean face's vacuum level, with the substrate's own lines held where they are on the clean face, as spectra are aligned in practice. A measured spectrum counts from the sample's Fermi level, and so lies several eV lower, so it's the distances between the lines here, the substrate's included, that compare with one. A shift is this line less the other, so that a positive one is a higher binding energy. Its initial-state part is the change in the depth of the shell's Kohn–Sham level without a hole, and its final-state part is the rest, which is negative where the hole is better screened. Satellites, multiplets and vibrations are left out.", "method": "Plane-wave PAW DFT in VASP 6.6.1, in r²SCAN, HSE06 and PBEsol, all on that one structure, with a cutoff of 450 eV, real-space projectors, Gaussian smearing of 0.05 eV, the Γ point, and the Coulomb kernel cut off across the vacuum. The PAW files are F, Zn, O, Al_GW, C, H and Cl_GW. Each energy is the difference of two self-consistent total energies, with and without the hole (ΔSCF). The hole is spherical and has no spin, and the rest of the core is frozen. The runs have no spin. The electron leaves the slab. Our own classical correction turns the thin slab, with a hole in every cell, into a thick solid with one hole. It treats the hole as a charge in a layered dielectric (after Komsa and Pasquarello, Phys. Rev. Lett. 110, 095505, 2013), whose permittivity is the slab's own answer to a field in r²SCAN. With a hole the bands' fillings are held, with few or no empty bands, so VASP's warnings of too few bands and of their order are expected. The energy is minimised until a step gains under 3 meV, or for at most 16 steps (twice, if those still gain over 30), in PBEsol from the ground state's orbitals, and then in each other functional from the last one's. That aims at the state which grows out of the ground state, though where the hole pulls an empty level down, electrons can drift into it. Charges are Bader's, from critic2, and count the hole's own. They're only a rough guide to a shift, since a hole makes its atom's basin swell, and the border between two atoms of one element moves easily. So a species' gain of Bader electrons overstates what the hole draws from the slab, most of all where its atom is bonded to the surface. A bond here is a distance within about 0.4 Å of the sum of two covalent radii. For H that is 0.3 Å, so a line's fragment may be named without an H that bridges to the surface.", "scale": "The calculation gives only differences, so each functional is made to match one measured line of each element, which no shift depends on: Al 2p3/2 at 72.7 eV from the Fermi level in aluminium (as given by Preobrajenski et al., 2021), with HSE06 made to match r²SCAN on AlCl3 gas instead; Cl 2p3/2 at 207.39 eV in HCl gas (as given by Beach, 1985); C 1s at 290.84 eV in CH4 gas (as given by Wang and Chong, 2025); O 1s at 539.9 eV in H2O gas (as given by Ozaki et al., 2016); Zn 2p3/2 at 1021.8 eV from the Fermi level in zinc (as given by the X-Ray Data Booklet), with HSE06 made to match r²SCAN on ZnMe2 gas instead; F 1s at 694.31 eV in HF gas (as given by Beach, 1985). ", "known_errors": "Our lab check was on OH, water and small molecules on oxides, half of them on TiO₂. r²SCAN missed 14 measured shifts between two lines of one element in one sample by 0.30 eV on average, or 11% of their mean size (HSE06 by 0.31 eV and PBEsol by 0.29 eV), and by 1.1 at most, and had the right sign in 14 of the 14 of 0.2 eV or more. It missed 4 distances between lines of unlike elements by 0.34 eV on average, or 0.16% (HSE06 by 0.26 eV and PBEsol by 0.53 eV), and by 0.5 at most. That met our own marks. It had no case like this one, with such a species on this sort of substrate, so these values' errors may be larger. The scale of Al and Zn is set in a metallic crystal, and carries over to other materials less well. On such scales r²SCAN's binding energies of gases were off from measurements by -0.1 to +0.1 eV for Sn, -1.2 to -0.3 eV for Ti, -1.1 to -0.3 eV for Cr, +0.3 to +0.4 eV for Fe and +0.2 to +0.9 eV for Co (at most 0.3%), and no other element was tested. A distance between such a line and another element's has that error too, and shifts between like compounds should be surer. On the molecules by which we chose the PAW files, r²SCAN's shifts differed on average from those of all-electron PySCF, whose whole core relaxes, by 0.15 eV for Al (6%; 6 molecules; 0.09 eV in the final-state part alone), 0.09 eV for Cl (3%; 7 molecules; 0.03 eV in the final-state part alone), 0.05 eV for C (1%; 10 molecules; 0.03 eV in the final-state part alone), 0.03 eV for O (2%; 8 molecules; 0.05 eV in the final-state part alone), 0.14 eV for Zn (6%; 3 molecules; 0.29 eV in the final-state part alone) and 0.03 eV for F (3%; 8 molecules; 0.01 eV in the final-state part alone). In tests on a few insulators and semiconductors, a line moved by 0.03 eV on average and 0.16 at most with the holes twice as far apart, at the same coverage (21 holes, in PBEsol); by 0.03 eV on average and 0.10 at most with a thicker slab (9 holes, in PBEsol); by 0.01 eV on average and 0.08 at most with a finer k-mesh (15 holes, in PBEsol); by 0.03 eV on average and 0.13 at most with a cutoff of 600 eV and exact projectors (9 holes, in r²SCAN). Between our thin slabs of one compound, the distance of the substrate's own lines from each other varies by up to about 0.4 eV (0.7 in SrTiO₃). No shift of a surface species from a free molecule was checked against measurements, and such a one also has the error of the face's vacuum level. The lines are for this coverage, and include the field of the species in the other cells. In three PBEsol tests outside metals, a quarter of the coverage moved a line by 0.14 to 0.37 eV, or 14 to 27% of the species' change to the vacuum level. A line also depends on its structure: bonds 0.02 Å shorter moved one molecule's Hf 4f by 0.22 eV.", "not_calculated": "The lines of 6 further sorts of atom in or beside the species.", "substrate": {"about": "Its own lines are of a hole on one atom near the clean slab's middle, which is only 6 Å under its outermost atoms, moved by their initial-state shifts to the mean of that element's atoms there.", "binding_energy_eV": {"Zn 2p3/2": {"r²SCAN": 1027.9, "HSE06": 1028.14, "PBEsol": 1027.7}, "O 1s": {"r²SCAN": 537.17, "HSE06": 537.24, "PBEsol": 537.19}}, "standard_deviation_of_those_atoms'_levels_in_r²SCAN_eV": {"Zn": 0.08, "O": 0.09}, "electronic_permittivity_in_the_slab's_middle_in_r²SCAN": 4.3, "change_of_the_vacuum_level_from_the_clean_face's_in_r²SCAN_eV": -0.14}, "lines": [{"line": "Al 2p3/2", "atom": "Al1", "which_is": "Al in C2H6Al, bonded to 2 C, and to F and O of the surface", "atoms_like_it_with_itself": 1, "bond_lengths_ang": {"C": [1.93, 2.09], "surface F": [1.73], "surface O": [1.81]}, "height_over_the_clean_face's_outermost_heavy_atom_ang": 0.0, "binding_energy_eV": {"r²SCAN": 80.01, "HSE06": 80.05, "PBEsol": 79.8}, "shifts": [{"from": "free AlMe2Cl's Al bonded to 2 C and Cl", "eV": {"r²SCAN": -0.44, "HSE06": -0.38, "PBEsol": -0.57}, "initial-state_part_in_r²SCAN_eV": 0.76, "final-state_part_in_r²SCAN_eV": -1.2}], "in_r²SCAN": {"bader_charge_without_and_with_the_hole_e": [2.39, 2.6], "species'_gain_of_bader_electrons_with_the_hole": 0.32, "correction_for_the_hole's_images_already_included_eV": 2.79}}, {"line": "Cl 2p3/2", "atom": "Cl2", "which_is": "Cl, bonded to 2 Zn of the surface", "atoms_like_it_with_itself": 1, "bond_lengths_ang": {"surface Zn": [2.29, 2.3]}, "height_over_the_clean_face's_outermost_heavy_atom_ang": 0.0, "binding_energy_eV": {"r²SCAN": 205.46, "HSE06": 205.53, "PBEsol": 205.43}, "shifts": [{"from": "free AlMe2Cl's Cl bonded to Al", "eV": {"r²SCAN": 0.1, "HSE06": 0.2, "PBEsol": 0.06}, "initial-state_part_in_r²SCAN_eV": 1.72, "final-state_part_in_r²SCAN_eV": -1.62}], "in_r²SCAN": {"bader_charge_without_and_with_the_hole_e": [-0.58, 0.07], "species'_gain_of_bader_electrons_with_the_hole": 0.33, "correction_for_the_hole's_images_already_included_eV": 2.7}}, {"line": "C 1s", "atom": "C3", "which_is": "C in C2H6Al, bonded to 3 H and Al, and to Zn of the surface", "atoms_like_it_with_itself": 1, "bond_lengths_ang": {"H": [1.09, 1.1, 1.1], "Al": [2.09], "surface Zn": [2.15]}, "height_over_the_clean_face's_outermost_heavy_atom_ang": 0.2, "binding_energy_eV": {"r²SCAN": 290.2, "HSE06": 290.31, "PBEsol": 290.19}, "shifts": [{"from": "free AlMe2Cl's C bonded to 3 H and Al", "eV": {"r²SCAN": 0.3, "HSE06": 0.37, "PBEsol": 0.2}, "initial-state_part_in_r²SCAN_eV": 1.8, "final-state_part_in_r²SCAN_eV": -1.5}], "in_r²SCAN": {"bader_charge_without_and_with_the_hole_e": [-0.86, -1.42], "species'_gain_of_bader_electrons_with_the_hole": 0.27, "correction_for_the_hole's_images_already_included_eV": 2.77}}, {"line": "C 1s", "atom": "C4", "which_is": "C in C2H6Al, bonded to 3 H and Al", "atoms_like_it_with_itself": 1, "bond_lengths_ang": {"H": [1.09, 1.09, 1.09], "Al": [1.93]}, "height_over_the_clean_face's_outermost_heavy_atom_ang": 1.7, "binding_energy_eV": {"r²SCAN": 288.94, "HSE06": 289.05, "PBEsol": 289.01}, "shifts": [{"from": "free AlMe2Cl's C bonded to 3 H and Al", "eV": {"r²SCAN": -0.96, "HSE06": -0.89, "PBEsol": -0.98}, "initial-state_part_in_r²SCAN_eV": 0.01, "final-state_part_in_r²SCAN_eV": -0.97}], "in_r²SCAN": {"bader_charge_without_and_with_the_hole_e": [-0.77, -1.38], "species'_gain_of_bader_electrons_with_the_hole": 0.16, "correction_for_the_hole's_images_already_included_eV": 3.02}}, {"line": "O 1s", "atom": "O5", "which_is": "surface O bonded to 2 Zn, and to Al of the species", "atoms_like_it_with_itself": 1, "bond_lengths_ang": {"Zn": [1.88, 1.95], "species Al": [1.81]}, "height_over_the_clean_face's_outermost_heavy_atom_ang": -1.5, "binding_energy_eV": {"r²SCAN": 537.33, "HSE06": 537.37, "PBEsol": 537.33}, "shifts": [{"from": "the substrate's own line", "eV": {"r²SCAN": 0.16, "HSE06": 0.13, "PBEsol": 0.13}, "initial-state_part_in_r²SCAN_eV": -0.31, "final-state_part_in_r²SCAN_eV": 0.47}], "in_r²SCAN": {"bader_charge_without_and_with_the_hole_e": [-1.39, -0.85], "correction_for_the_hole's_images_already_included_eV": 2.57}}, {"line": "Zn 2p3/2", "atom": "Zn6", "which_is": "surface Zn bonded to 3 F and O, and to Cl of the species", "atoms_like_it_with_itself": 1, "bond_lengths_ang": {"F": [1.94, 2.09, 2.1], "O": [2.03], "species Cl": [2.29]}, "height_over_the_clean_face's_outermost_heavy_atom_ang": -1.3, "binding_energy_eV": {"r²SCAN": 1028.48, "HSE06": 1028.68, "PBEsol": 1028.22}, "shifts": [{"from": "the substrate's own line", "eV": {"r²SCAN": 0.58, "HSE06": 0.54, "PBEsol": 0.52}, "initial-state_part_in_r²SCAN_eV": -0.12, "final-state_part_in_r²SCAN_eV": 0.7}], "in_r²SCAN": {"bader_charge_without_and_with_the_hole_e": [1.39, 1.98], "correction_for_the_hole's_images_already_included_eV": 2.58}}, {"line": "F 1s", "atom": "F7", "which_is": "surface F bonded to Zn, and to Al of the species", "atoms_like_it_with_itself": 1, "bond_lengths_ang": {"Zn": [1.94], "species Al": [1.73]}, "height_over_the_clean_face's_outermost_heavy_atom_ang": -0.1, "binding_energy_eV": {"r²SCAN": 691.95, "HSE06": 691.92, "PBEsol": 691.8}, "in_r²SCAN": {"bader_charge_without_and_with_the_hole_e": [-0.84, -0.05], "correction_for_the_hole's_images_already_included_eV": 2.73}}, {"line": "Zn 2p3/2", "atom": "Zn8", "which_is": "surface Zn bonded to 2 F and O, and to C of the species", "atoms_like_it_with_itself": 1, "bond_lengths_ang": {"F": [1.96, 1.98], "O": [2.08], "species C": [2.15]}, "height_over_the_clean_face's_outermost_heavy_atom_ang": -1.2, "binding_energy_eV": {"r²SCAN": 1028.28, "HSE06": 1028.48, "PBEsol": 1028.03}, "shifts": [{"from": "the substrate's own line", "eV": {"r²SCAN": 0.38, "HSE06": 0.35, "PBEsol": 0.33}, "initial-state_part_in_r²SCAN_eV": -0.22, "final-state_part_in_r²SCAN_eV": 0.6}], "in_r²SCAN": {"bader_charge_without_and_with_the_hole_e": [1.34, 1.91], "correction_for_the_hole's_images_already_included_eV": 2.61}}], "agreement_of_the_functionals": {"shifts_whose_sign_they_agree_on": 6, "shifts_whose_sign_they_disagree_on": 0, "other_shifts_within_0.1_eV_of_zero_in_one_or_more": 1, "their_mean_span": "0.10 eV, or 25% of the shifts' mean size"}, "clean_face's_top_atoms'_binding_energies_in_r²SCAN_eV": ["F bonded to 2 Zn, 0.0 Å deep: 690.70", "Zn bonded to 2 O and 2 F, 1.2 Å deep: 1028.17", "O bonded to 3 Zn, 1.8 Å deep: 536.53", "F bonded to 3 Zn, 1.9 Å deep: 691.98", "Zn bonded to 3 F and O, 1.4 Å deep: 1028.73", "Zn bonded to 3 O and F, 2.6 Å deep: 1027.94", "O bonded to 4 Zn, 2.6 Å deep: 536.99", "F bonded to 2 Zn, 0.6 Å deep: 691.15"], "structure": {"about": "In Å, with z along the outward normal. The atoms with lines are numbered, and the rest of the species and the slab's nearest atoms follow.", "cell_ang": [[12.903, 0.0, 0.0], [0.0, 10.392, 0.0], [0.0, 0.0, 26.0]], "atoms": ["Al1 0.00 0.00 0.00", "Cl2 -1.02 -3.26 0.00", "C3 -2.06 0.25 0.19", "C4 0.70 -0.70 1.66", "O5 0.55 -0.74 -1.55", "Zn6 -2.85 -3.13 -1.36", "F7 0.60 1.62 -0.10", "Zn8 -2.39 1.82 -1.25", "H -1.94 -0.82 0.40", "H -3.12 0.19 -0.10", "H -2.09 0.75 1.17", "H 0.56 0.04 2.45", "H 1.78 -0.88 1.58", "H 0.25 -1.63 2.00", "Zn -0.81 -0.72 -2.86", "Zn 1.20 3.15 -1.13", "F -4.23 -2.76 -0.05", "Zn 2.03 0.06 -2.54", "F -1.00 3.17 -1.49", "F -3.80 2.61 -0.10", "O -4.40 -3.32 -2.66", "O -4.00 1.75 -2.58", "F -2.60 -1.24 -2.23", "F -2.55 -5.13 -1.94", "F -1.20 1.25 -3.07", "Zn 0.91 -3.32 -1.24", "F 2.38 -2.89 -0.05", "F -0.70 -3.31 -2.95", "F 2.85 3.09 -0.07", "Zn -4.28 -0.15 -2.74", "Zn -5.69 -2.54 -1.30", "Zn -4.36 -5.27 -2.72", "O 2.32 1.98 -2.51", "Zn -5.36 2.53 -1.23", "O 2.42 -3.22 -2.66", "F 3.84 -0.69 -1.90", "O 2.22 -0.65 -4.41", "O -5.81 -0.70 -1.81"]}, "run_times": ["the ground state of a slab in VASP, in PBEsol and then r²SCAN and then HSE06, with its answer to a field (154 atoms): 10,427 s on 16 vCPUs (Intel Xeon).", "a core hole of a slab in VASP, in PBEsol and then r²SCAN and then HSE06, 8 runs (154 atoms): 2,645 to 4,260 s each on 16 vCPUs (AMD EPYC)."]}